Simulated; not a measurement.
{"what": "Modifying a surface, as before an etch: added F, on Si(111), with one F on each top Si atom", "coverage": "12 F atoms in the cell, which is 10.4 per nm², or 4/3 for each (1×1) cell of the unreconstructed face", "series": "The coverage changes, through 2, 4, 6, 8 and 12 in the cell.", "method": "Plane-wave PAW DFT in our DFT code, with a smooth cutoff centred on 570 eV, a Γ-centred 3×3 mesh, a dipole correction, and Gaussian smearing of 0.02 eV, extrapolated to zero. Slabs and gases were relaxed in r²SCAN+rVV10. RPBE, rev-vdW-DF2 and HSE06 are single points on the r²SCAN+rVV10 structures and lattice, and of those only rev-vdW-DF2 has dispersion. The cell keeps the untreated lattice, so a modified layer can be strained. Energies have no zero-point, thermal or spin–orbit terms, and none is a barrier. Each slab's energy had a search for lower electronic states, spin-polarised ones included (a lighter one in HSE06). Each gas is the lowest of a few shapes, in each functional's own lowest spin, which needn't be the measured ground state.", "starting_surface": "F₉H₉Si₅₄, over 115.2 Å². The slab was cut from the bulk crystal, with 3 bilayers and an H-capped back. The lowest bilayer and its H are held. The full, ordered layer is an idealised ending.", "search": "Basin hopping with short anneals, on the learned potentials PET-MAD-XS and PET-MAD-S (1.6), which have no spin, tried 14,411 structures, with the added atoms on the surface, in its bonds and beneath it. From the lowest, 200 more were tried on another learned potential. The lowest structures at a neighbouring coverage (after a further search) were also tried here, first on a learned potential. The surface's own atoms could move, but none was added or lost. A structure didn't count if a molecule had come off, if two like added atoms had bonded, if one lay among the held atoms, or if it stood over 6 Å above the starting top. DFT calculated 20 of them and relaxed 13, with PET-MAD-S choosing the optimiser's steps. The lowest in this cell needn't be the real surface's form, nor one that it can reach.", "known_errors": "This kind's check against measurements passed for structures, and missed for energies and levels. In r²SCAN+rVV10, 25 bond lengths of adatoms on metals, Si and Ge were off by a mean 1.3% (0.03 Å), and the commonest site was right in all 30 layers, though for I on Ni(100) the lowest structure was a rebuilt one, and not the measured overlayer. It overbound H, O, Cl and I on metals by a mean 12% of the bond to the free atom (0.41 eV in 14 cases, against a mark of 8%), and by 28% in the four with a halogen. On those 14, rev-vdW-DF2 erred by 12% and RPBE by 5%. They take the lowest calculated coverage, which can be below the measured one. In r²SCAN+rVV10, eight changes of a work function, ionisation energy or electron affinity were off by a mean 38% (0.51 eV, against a mark of 25%), and 11 of 12 measured signs were right. The largest error was 87% (2.6 eV), for O on diamond, where the search found a rebuilt layer that the real surface needn't have. No binding energy was checked on a semiconductor. Against nine measured enthalpies of reactions among main-group gases, the bare electronic energies were off by a mean 2% (0.16 eV) in r²SCAN+rVV10, 8% in RPBE, 5% in rev-vdW-DF2 and 2% in HSE06. Against four of tungsten's fluorides, which also lack spin–orbit coupling, r²SCAN+rVV10 overbound by a mean 7% (0.9 eV). Removal energies haven't been checked against measurements, and aren't etch rates. They can jump by several eV between coverages, with how well the hole heals. Of about 1,600 whose remaining atoms another calculation also reached, a fifth were over 10% lower with the rest in its lowest known form. RPBE's removal energies can be far below the others'. In one test each on Si, TiN and HfO₂, relaxing the slabs in RPBE at its own volume raised them by 1, 5 and 19% (up to 0.65 eV), which closed under a fifth of that difference. A second search, twice as hard and from another seed, ended over 0.05 eV a cell above or below the first in 3 of 78 plain overlayers, and in 33 of 76 rebuilt layers. Those 33 differed by a median 3% of the mean reaction energy (0.04 eV), and four by over 10%. On the same structures and one k-point, VASP differed from our DFT code by a mean 0.7% in both 173 reaction energies (0.01 eV) and 100 removal energies (0.03 eV). Lower structures can still have been missed. A rebuilt layer's shift of levels depends on the structure that its search ended in, which all the methods share. In 76 such layers a second search moved it by a mean 22% (0.24 eV) in r²SCAN+rVV10, and by up to 2 eV, with a change of sign. It moved 78 plain overlayers' shifts by a mean 4%, and seven of those by 0.05 to 0.5 eV.", "lowest_structure_in_r²SCAN+rVV10": "Back bonds broken in the cell: 14. Added atoms that lie beneath a neighbour: 0. Atoms other than H, N, O, S and halogens that lie over 1.2 Å from the starting places that they best match: 9 Si (up to 4.7 Å; 4 lifted by over 1.5 Å, and at most 2.3). With so many moved, another matching of the atoms could give far fewer broken and new bonds. New bonds among the surface's own atoms: 8 Si–Si.", "reaction_energies_eV (negative is downhill)": [{"reaction": "1/2 F₂(g) → F(surface)", "mean_from_the_starting_surface": {"r²SCAN+rVV10": -4.09, "RPBE": -3.58, "rev-vdW-DF2": -3.84, "HSE06": -3.92}, "methods_on_its_sign": "they agree", "mean_from_8_to_12_in_the_cell": {"r²SCAN+rVV10": -4.34, "RPBE": -3.88, "rev-vdW-DF2": -4.05, "HSE06": -4.21}}, {"reaction": "F(g) → F(surface)", "mean_from_the_starting_surface": {"r²SCAN+rVV10": -4.95, "RPBE": -4.56, "rev-vdW-DF2": -5.01, "HSE06": -4.69}, "methods_on_its_sign": "they agree"}, {"reaction": "HF(g) → F(surface) + 1/2 H₂(g)", "mean_from_the_starting_surface": {"r²SCAN+rVV10": -1.27, "RPBE": -0.88, "rev-vdW-DF2": -1.13, "HSE06": -1.01}, "methods_on_its_sign": "they agree"}], "taking_off_an_atom": {"about": "The energy to take one atom of the surface into the gas, alone or with ligands from within 5 Å. PET-MAD-S ranked up to 12 unlike atoms that have enough within that reach, mostly with only their own and the nearest others, and DFT relaxed what the easiest of those left behind. That had no further search, so each value is an upper bound on its reaction's energy in this cell. A lone atom was taken from a modified site. Bonds and moves are net changes, since a like atom can drop into the hole. Only these products were tried.", "from_this_surface": [{"leaves_as": "SiF₃(g)", "its_unpaired_electrons_in_r²SCAN+rVV10": 1, "energy_eV": {"r²SCAN+rVV10": 2.84, "RPBE": 1.41, "rev-vdW-DF2": 2.56, "HSE06": 2.24}, "methods_on_the_sign": "they agree", "bonds_cut": {"Si–Si": 1}, "its_ligands": "It had 3 of its 3 ligands already.", "atoms_tried": 6, "largest_move_of_the_rest_Å": 1.71}, {"leaves_as": "SiF₂(g)", "its_unpaired_electrons_in_r²SCAN+rVV10": 0, "energy_eV": {"r²SCAN+rVV10": 1.96, "RPBE": 0.36, "rev-vdW-DF2": 1.36, "HSE06": 1.23}, "methods_on_the_sign": "they agree", "bonds_cut": {"Si–Si": 1, "Si–F": 1}, "net_bonds_gained_by_the_rest": {"Si–F": 1}, "its_ligands": "It had 2 of its 2 ligands already.", "atoms_tried": 6, "largest_move_of_the_rest_Å": 2.06}, {"leaves_as": "SiF₄(g)", "its_unpaired_electrons_in_r²SCAN+rVV10": 0, "energy_eV": {"r²SCAN+rVV10": 0.93, "RPBE": -0.55, "rev-vdW-DF2": 0.58, "HSE06": 0.19}, "methods_on_the_sign": "they disagree, though the two with dispersion agree", "bonds_cut": {"Si–Si": 1, "Si–F": 1}, "net_bonds_gained_by_the_rest": {"Si–Si": 1}, "its_ligands": "It had 3 of its 4 ligands, and took 1 from other atoms.", "atoms_tried": 6, "largest_move_of_the_rest_Å": 2.48}], "from_the_starting_surface": [{"leaves_as": "SiF(g)", "its_unpaired_electrons_in_r²SCAN+rVV10": 1, "energy_eV": {"r²SCAN+rVV10": 6.09, "RPBE": 4.98, "rev-vdW-DF2": 5.43, "HSE06": 6.03}, "methods_on_the_sign": "they agree", "bonds_cut": {"Si–Si": 3}, "its_ligands": "It had 1 of its 1 ligand already.", "atoms_tried": 2, "largest_move_of_the_rest_Å": 0.16, "doubts": ["Some of these results are doubtful; see the notes after them."], "notes_on_the_results": {"doubts": ["It has little or no gap in r²SCAN+rVV10, and the mesh was chosen for a slab with one."]}}]}, "the_modified_layer": {"about": "All in r²SCAN+rVV10, as means over each group. For the surface's own atoms, two numbers are the values before and after the modification. Bonds are judged by distance. A back bond joins two of the starting surface's atoms, other than H and terminal groups, and counts as broken once it's 25% longer or another atom has gone into it. ICOHP (more negative for a stronger covalent bond, and not a bond energy) and the bond order ICOBI come from our DFT code's own, still provisional projection, and compare only between bonds of the same elements. Bader's charges are left out where their basins are in doubt. Löwdin's depend on the projection, and show only trends.", "added_atoms": [{"atoms": "12 F, bonded to 1 Si", "height_over_those_Å": 0.7, "Bader_charge_e": -0.86, "Löwdin_charge_e": -0.46, "F–Si": {"length_Å": 1.583, "range_Å": [1.56, 1.61], "ICOHP_eV": -8.66, "ICOBI": 0.68}}], "lowest_and_highest_added_atom_over_the_starting_top_Å": [-1.7, 1.75], "mean_distance_to_the_nearest_like_added_atom_Å": {"F": 2.64}, "the_surface's_atoms": [{"atoms": "3 Si, bonded to 1 F of the added atoms", "rise_Å": 0.02, "Bader_charge_e": [0.0, 0.86], "change_of_Löwdin_charge_e": 0.81, "back_bonds_an_atom": {"before": 4.0, "kept": 3.0, "broken": 1.0}, "kept_back_bonds": {"to": "Si", "length_Å": [2.348, 2.375], "ICOHP_eV": [-5.64, -5.53], "ICOBI": [0.904, 0.893]}}, {"atoms": "3 lifted Si, bonded to 1 F of the added atoms", "rise_Å": 2.27, "Bader_charge_e": [0.88, null], "change_of_Löwdin_charge_e": 0.97, "back_bonds_an_atom": {"before": 3.0, "kept": 0.0, "broken": 3.0, "new": {"Si": 1.0}}}, {"atoms": "2 Si, bonded to 2 F of the added atoms", "rise_Å": 1.21, "Bader_charge_e": [0.88, null], "change_of_Löwdin_charge_e": 0.96, "back_bonds_an_atom": {"before": 3.0, "kept": 1.0, "broken": 2.0}, "kept_back_bonds": {"to": "Si", "length_Å": [2.345, 2.341], "ICOHP_eV": [-5.69, -6.08], "ICOBI": [0.895, 0.864]}}, {"atoms": "1 lifted Si, bonded to 2 F of the added atoms", "rise_Å": 1.99, "Bader_charge_e": [0.0, null], "change_of_Löwdin_charge_e": 1.81, "back_bonds_an_atom": {"before": 4.0, "kept": 1.0, "broken": 3.0}, "kept_back_bonds": {"to": "Si", "length_Å": [2.345, 2.322], "ICOHP_eV": [-5.7, -6.24], "ICOBI": [0.895, 0.873]}}], "broken_back_bonds_in_the_cell": 14}, "levels_eV": {"about": "The edges are the highest filled and lowest empty levels on the mesh, from the vacuum over the top face. The whole slab's are often states of its untreated back, so the upper half's take only levels with a third or more of their weight above about the starting slab's middle, and can jump by 1 eV or more as a level crosses that share. They are a thin slab's, which may be surface states, and aren't the bulk's ionisation energy or electron affinity.", "edges": {"r²SCAN+rVV10": {"before": {"whole_slab": [-6.69, -5.53], "upper_half": [-6.68, -5.53]}, "after": {"whole_slab": [-6.62, -5.42], "upper_half": [-6.72, -5.42]}}, "HSE06": {"before": {"whole_slab": [-7.07, -5.47], "upper_half": [-7.07, -5.47]}, "after": {"whole_slab": [-6.99, -5.35], "upper_half": [-7.1, -5.35]}}}, "rise_of_the_vacuum_level_over_the_held_atoms'_potential": {"r²SCAN+rVV10": -0.33, "RPBE": -0.32, "rev-vdW-DF2": -0.31, "HSE06": -0.32}}, "other_structures": {"others_that_r²SCAN+rVV10_relaxed_to_within_0.01_to_0.2_eV_a_cell": 2}, "structure": {"about": "Relaxed in r²SCAN+rVV10, in Cartesian Å, and without its 39 deepest atoms.", "cell": [[11.531, 0.0, 0.0], [-5.766, 9.986, 0.0], [0.0, 0.0, 30.0]], "added": ["F 1.12 5.56 13.87", "F -1.05 8.99 13.81", "F 3.29 1.31 13.77", "F 3.57 8.63 12.93", "F 3.89 5.50 12.80", "F 5.13 3.38 12.42", "F 7.85 3.14 12.32", "F 8.70 0.85 11.74", "F 5.22 9.76 11.29", "F -2.63 5.23 10.65", "F -0.95 2.21 10.54", "F -4.39 8.11 10.43"], "others": ["F 0.74 1.16 13.46", "F -0.51 3.68 13.34", "F -1.30 6.54 13.21", "F 2.01 3.45 12.90", "F -3.58 9.19 12.87", "Si 2.14 0.80 12.84", "Si 0.76 4.44 12.83", "F 6.42 1.03 12.77", "Si -0.75 7.93 12.70", "F 0.83 7.83 12.59", "F 6.46 5.52 12.52", "Si 5.12 4.91 12.00", "Si 7.39 1.75 11.76", "Si 4.14 8.63 11.47", "F 5.03 7.30 11.39", "Si 2.32 1.35 10.55", "Si 0.61 4.86 10.53", "Si -1.30 8.18 10.46", "Si -1.42 5.89 9.83", "Si 0.43 2.60 9.80", "Si -3.34 9.11 9.73", "Si 4.57 4.82 9.72", "Si 2.72 8.27 9.65", "Si 6.45 1.60 9.64", "Si 4.22 2.46 9.57", "Si 2.46 5.90 9.54", "Si 0.56 9.22 9.49", "Si 5.66 5.47 7.57", "Si 7.57 2.17 7.52", "Si -1.88 5.58 7.51", "Si 3.76 8.82 7.50", "Si 0.03 2.25 7.49", "Si -3.80 8.88 7.44"]}, "run_times": ["r²SCAN+rVV10 relaxation of the starting surface in our DFT code, with other functionals' single points (72 atoms): 404 s on 16 vCPUs (AMD EPYC).", "r²SCAN+rVV10 relaxations of a gas in our DFT code, with other functionals' single points, 8 runs (1 to 5 atoms): 29 to 1,851 s each on 8 vCPUs (AMD EPYC).", "relaxations with the treatment undone, on the learned potential PET-MAD-S (1.6): 26 s on 16 vCPUs (AMD EPYC).", "r²SCAN+rVV10 relaxations of the surfaces that products leave behind, in our DFT code, with other functionals' single points, 2 runs (70 to 81 atoms): 2,636 to 6,643 s each on 16 vCPUs (AMD EPYC, Intel Xeon).", "HSE06 single points in our DFT code, from r²SCAN+rVV10's states, 2 runs (70 to 84 atoms): 51 to 118 s each on one H100.", "a look for atoms to remove, on the learned potential PET-MAD-S (1.6): 28 s on 16 vCPUs (Intel Xeon).", "basin hopping on the learned potentials PET-MAD-XS and PET-MAD-S (1.6), 3 runs (84 atoms): 1,641 to 2,297 s each on 16 vCPUs (AMD EPYC, Intel Xeon).", "random changes to structures, with no calculation: 5 s on 4 vCPUs (Intel Xeon).", "relaxations with a learned potential, and not DFT, 2 runs (84 atoms): 2 to 24 s each on one shared H100.", "r²SCAN+rVV10 relaxations of a coverage's candidates in our DFT code, with other functionals' single points (84 atoms): 5,050 s on 16 vCPUs (Intel Xeon)."]}